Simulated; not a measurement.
{"material": "amorphous Al₅₀Si₅₀ oxynitride with 19% N", "family": "silicate glasses and oxynitrides", "design": {"base": "Si", "second": "Al", "second_percent": 50, "third": null, "third_percent": 0, "fourth": null, "fourth_percent": 0, "nitrogen": 19}, "nominal_atomic_percent": {"Al": 19.24, "N": 11.69, "O": 49.82, "Si": 19.24}, "method": "One cell of this glass, which learned potentials quenched from the melt and DFT then relaxed. One cell's values scatter about the glass's. Springs kept the hot anions from pairing. So fast a quench leaves more disorder than a real glass has, and the composition may really crystallise or unmix. VASP then calculated the cells in r²SCAN+rVV10 at one k-point, without spin. A learned potential proposes how the ions follow a strain or a field, and directions in which it slides are pinned. That can leave one cell's modulus a fifth too high. The moduli are Voigt's averages, an upper bound. Neighbours are counted within 1.32 times the cation's usual distance to its three nearest anions, and their means are over the cations. The mean bond length averages each kind of bond's median. The formation energy is from the elements' crystals and molecules, with no correction. The electrons' responses are plain r²SCAN's. The spectrum is of independent electrons on a finer mesh, with the empty bands raised by HSE06's shift. Tauc's line is fitted where α is 30,000 to 200,000 per cm, and no gap is given where it ends well below the cells' lowest transitions. The index is at 633 nm, from ε∞ in a finite field, with that spectrum's dispersion.", "check_against_measurements": {"summary": "Against measurements on dense films and bulk glasses of oxides and oxynitrides, this method's mean error, and its root-mean-square error in a change, were: density 1% low and 5% (45 cases); Young's modulus 18% low and 21% (29 cases); index 1% high and 3% (34 cases); dielectric constant κ 3% low and 37% (76 cases); Tauc gap 13% low and 23% (31 cases, and 1 with no value). Over amorphous materials of all sorts, they were 1% high and 2% for 50 bond lengths, and 1% high and 13% for 53 coordination numbers. No formation energy or thermal conductivity was compared.", "properties": {"density": {"bar": "met", "least_change_taken_as_resolved": "12%"}, "Young's modulus": {"bar": "missed, with an error in a change of 21% (23% among films), against a bar of 11% and 64% for predicting no change", "least_change_taken_as_resolved": "26%"}, "refractive index": {"bar": "missed, with an error in a change of 4.1% among films, against a bar of 3.5% and 19% for predicting no change", "least_change_taken_as_resolved": "7%"}, "dielectric constant κ": {"bar": "missed, with an error in a change of 37% (45% among films), against a bar of 15% and 90% for predicting no change", "least_change_taken_as_resolved": "45%"}, "Tauc gap": {"bar": "missed, with an error in a change of 23%, against a bar of 9% and 39% for predicting no change", "least_change_taken_as_resolved": "26%"}, "mean bond length": {"bar": "missed, with an error in a change of 2.7% among films, against a bar of 2% and 22% for predicting no change", "least_change_taken_as_resolved": "4%"}, "mean coordination number": {"bar": "missed, with an error in a change of 13% (15% among films), against a bar of 10% and 69% for predicting no change", "least_change_taken_as_resolved": "17%"}}}, "atoms_in_the_cell": {"Al": 20, "N": 12, "O": 52, "Si": 20}, "density_g_per_cm3": 2.881, "youngs_modulus_gpa": 147.378, "mean_coordination": 4.275, "mean_bond_length_angstrom": 1.749, "formation_energy_ev_per_atom": -2.672, "static_dielectric_constant": 6.713, "refractive_index": 1.689, "tauc_gap_ev": 5.582, "bulk_modulus_gpa": 104.969, "shear_modulus_gpa": 58.206, "electronic_dielectric_constant": 2.804, "hse06_gap_between_levels_at_gamma_ev": 4.249, "failures": [], "structure_from_the_learned_potential": {"cubic_cell_side_angstrom": 10.664, "positions_angstrom": {"Al": [[6.889, 2.605, 6.94], [2.694, 8.947, 9.56], [4.448, 6.052, 4.879], [0.397, 8.714, 3.256], [9.957, 1.546, 7.208], [0.413, 0.965, 4.775], [8.327, 3.842, 8.772], [8.696, 10.598, 4.509], [5.644, 8.79, 0.615], [6.639, 3.85, 2.074], [7.532, 0.71, 1.42], [8.787, 7.547, 4.684], [7.887, 8.382, 7.132], [0.765, 6.026, 5.017], [3.546, 7.847, 3.253], [2.783, 9.696, 1.504], [0.506, 0.537, 10.278], [5.064, 6.942, 9.066], [3.6, 1.016, 9.418], [4.87, 5.822, 1.403]], "N": [[3.887, 7.767, 5.021], [9.232, 5.451, 8.659], [4.082, 2.769, 9.976], [9.941, 0.18, 8.547], [0.702, 6.389, 10.356], [8.469, 6.629, 6.224], [9.433, 8.074, 8.083], [1.245, 1.975, 3.6], [2.286, 3.018, 1.63], [8.222, 2.021, 8.048], [0.789, 9.238, 9.816], [1.432, 4.94, 3.861]], "O": [[6.492, 7.003, 7.77], [9.001, 6.292, 0.731], [0.437, 6.087, 6.709], [9.454, 1.266, 5.5], [3.45, 0.501, 2.487], [5.199, 3.135, 7.456], [1.426, 0.298, 1.259], [8.166, 7.135, 3.178], [0.986, 9.085, 7.097], [7.23, 8.205, 0.992], [3.649, 4.95, 5.981], [10.285, 3.64, 2.234], [1.729, 1.666, 9.381], [5.248, 10.039, 4.224], [5.929, 10.518, 1.327], [9.489, 3.932, 10.453], [3.067, 7.161, 9.044], [4.932, 3.989, 1.483], [3.084, 10.236, 5.626], [10.561, 7.462, 4.407], [2.366, 8.148, 0.648], [6.082, 5.874, 5.353], [10.022, 1.525, 0.507], [7.861, 2.646, 1.467], [5.05, 7.087, 0.216], [10.459, 10.124, 4.092], [1.058, 0.867, 6.439], [10.516, 8.366, 1.637], [0.092, 2.995, 7.772], [3.171, 5.25, 0.398], [1.873, 4.483, 8.997], [5.328, 9.354, 6.746], [7.799, 0.382, 10.387], [5.647, 1.531, 2.989], [5.327, 8.83, 9.32], [7.41, 4.32, 7.088], [7.358, 9.983, 8.042], [6.725, 5.599, 1.666], [2.712, 2.764, 7.22], [4.357, 2.618, 5.046], [6.751, 3.67, 9.612], [4.429, 8.934, 2.084], [3.482, 10.262, 10.562], [4.217, 6.227, 2.991], [8.126, 0.235, 2.944], [5.194, 0.74, 8.604], [4.776, 5.225, 8.899], [6.726, 1.695, 5.494], [2.116, 8.848, 3.045], [2.898, 10.254, 8.219], [8.215, 9.118, 5.436], [6.517, 3.716, 3.785]], "Si": [[2.255, 5.851, 9.778], [9.825, 5.594, 10.213], [1.137, 3.618, 2.97], [10.56, 9.241, 8.339], [9.478, 2.9, 1.07], [8.282, 0.527, 8.899], [7.016, 5.848, 6.612], [9.718, 6.496, 7.44], [5.681, 9.967, 8.188], [5.043, 0.002, 2.733], [5.234, 3.704, 9.093], [3.901, 3.438, 6.364], [2.037, 10.289, 6.83], [1.574, 3.019, 8.359], [4.402, 9.282, 5.405], [7.814, 6.884, 1.654], [5.824, 2.386, 4.345], [3.529, 3.605, 0.674], [2.094, 1.449, 2.259], [0.737, 7.982, 0.377]]}}, "structure_relaxed_by_dft": {"cubic_cell_side_angstrom": 10.659, "positions_angstrom": {"Al": [[6.883, 2.601, 6.938], [2.716, 8.947, 9.555], [4.421, 6.042, 4.875], [0.397, 8.715, 3.249], [9.953, 1.545, 7.205], [0.406, 0.966, 4.777], [8.327, 3.833, 8.772], [8.682, 10.596, 4.51], [5.641, 8.786, 0.609], [6.637, 3.85, 2.076], [7.516, 0.718, 1.419], [8.788, 7.545, 4.678], [7.888, 8.371, 7.127], [0.783, 6.037, 5.016], [3.536, 7.839, 3.245], [2.779, 9.697, 1.502], [0.511, 0.534, 10.282], [5.076, 6.941, 9.067], [3.604, 1.018, 9.414], [4.871, 5.82, 1.403]], "N": [[3.85, 7.757, 5.023], [9.228, 5.44, 8.652], [4.081, 2.771, 9.967], [9.932, 0.176, 8.543], [0.707, 6.386, 10.341], [8.468, 6.615, 6.208], [9.43, 8.063, 8.084], [1.245, 1.988, 3.61], [2.286, 3.019, 1.629], [8.212, 2.02, 8.053], [0.8, 9.237, 9.808], [1.455, 4.963, 3.846]], "O": [[6.5, 7.005, 7.774], [9.001, 6.288, 0.724], [0.447, 6.089, 6.706], [9.439, 1.262, 5.501], [3.444, 0.497, 2.498], [5.199, 3.14, 7.452], [1.424, 0.298, 1.263], [8.167, 7.142, 3.169], [0.989, 9.087, 7.097], [7.235, 8.21, 0.975], [3.627, 4.937, 5.981], [10.282, 3.641, 2.239], [1.728, 1.664, 9.391], [5.245, 10.019, 4.227], [5.923, 10.512, 1.321], [9.49, 3.925, 10.45], [3.073, 7.161, 9.029], [4.938, 3.988, 1.476], [3.075, 10.243, 5.62], [10.562, 7.462, 4.402], [2.375, 8.145, 0.641], [6.056, 5.875, 5.36], [10.014, 1.518, 0.506], [7.858, 2.642, 1.471], [5.059, 7.083, 0.217], [10.447, 10.126, 4.079], [1.042, 0.871, 6.444], [10.518, 8.36, 1.631], [0.093, 2.989, 7.775], [3.174, 5.255, 0.402], [1.882, 4.479, 8.991], [5.309, 9.344, 6.746], [7.784, 0.379, 10.384], [5.644, 1.521, 2.986], [5.318, 8.832, 9.32], [7.409, 4.314, 7.081], [7.356, 9.972, 8.033], [6.728, 5.599, 1.669], [2.719, 2.74, 7.23], [4.349, 2.604, 5.045], [6.753, 3.68, 9.618], [4.429, 8.934, 2.086], [3.486, 10.267, 10.562], [4.224, 6.227, 2.991], [8.114, 0.239, 2.942], [5.195, 0.748, 8.59], [4.774, 5.227, 8.893], [6.716, 1.684, 5.497], [2.115, 8.849, 3.038], [2.896, 10.264, 8.222], [8.211, 9.113, 5.435], [6.511, 3.712, 3.787]], "Si": [[2.262, 5.851, 9.769], [9.825, 5.588, 10.203], [1.144, 3.631, 2.973], [10.554, 9.232, 8.338], [9.477, 2.895, 1.075], [8.277, 0.526, 8.896], [7.012, 5.843, 6.606], [9.715, 6.487, 7.434], [5.679, 9.965, 8.182], [5.038, 10.648, 2.732], [5.233, 3.705, 9.094], [3.895, 3.426, 6.364], [2.034, 10.297, 6.83], [1.576, 3.011, 8.365], [4.383, 9.269, 5.404], [7.814, 6.886, 1.643], [5.819, 2.377, 4.343], [3.528, 3.604, 0.673], [2.091, 1.452, 2.269], [0.744, 7.978, 0.369]]}}, "run_times": ["melt and quench on the learned potential PET-MAD-S 1.6, 6 runs (99 to 104 atoms): 3,065 to 6,765 s each on 4 vCPUs (AMD EPYC, Intel Xeon).", "r²SCAN+rVV10 relaxation in VASP, 6 runs (99 to 104 atoms): 177 to 472 s each on 16 vCPUs (AMD EPYC, Intel Xeon).", "r²SCAN response to a field in VASP, 4 runs (101 to 104 atoms): 472 to 758 s each on 16 vCPUs (AMD EPYC, Intel Xeon).", "r²SCAN+rVV10 force constants in VASP, 4 runs (101 to 104 atoms): 546 to 703 s each on 16 vCPUs (AMD EPYC, Intel Xeon).", "r²SCAN+rVV10 elastic constants in VASP, 6 runs (99 to 104 atoms): 473 to 816 s each on 16 vCPUs (Intel Xeon).", "HSE06 levels in VASP, 4 runs (101 to 104 atoms): 78 to 156 s each on 16 vCPUs (AMD EPYC, Intel Xeon).", "r²SCAN optical spectrum in VASP, 4 runs (101 to 104 atoms): 333 to 473 s each on 16 vCPUs (Intel Xeon)."]}